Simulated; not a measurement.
{"subject": "Segregation of Ru in place of Al to the (112)[1-10] symmetric tilt boundary of CuAl2 (θ phase)", "series": ["Guests in place of Al at the (112)[1-10] symmetric tilt boundary of CuAl2 (θ phase), in which the guest changes", "Ru in place of Al at the grain boundaries of CuAl2 (θ phase), in which the boundary changes"], "method": "Plane-wave PAW r²SCAN, at a cutoff of 450 eV, with no spin–orbit coupling, zero-point energy or entropy. The periodic cell has 138 sites and one guest for every 0.83 nm² of the boundary, 9.8 Å from its images. Its size is fixed, and its second boundary, whose atoms are held, is 12.1 Å away. The learned potential PET-MAD proposed forms at the boundary from 124 starts. r²SCAN relaxed 10 of those forms, mostly the likeliest to be lowest. The perfect crystal, in a cell of 96 sites, was searched likewise. Throughout, the perfect crystal included, the guest replaces one Al atom. It may prefer another sort of site, which isn't compared here. A guest beside a vacancy wasn't tried, and a large one may lie lower there. Relaxations ran to 0.015 eV/Å, looser than the program's default, on 6 k-points with a Gaussian smearing of 0.25 eV. Each energy is a single point on 31 k-points, at a smearing of 0.15 eV, with a search for lower electronic states, extrapolated to no smearing. In those the program solves a few k-points and interpolates to the rest, which isn't its default, and the search's trials take a coarser mesh. The other cells' meshes are about as dense. The other methods are such single points on r²SCAN's lowest structures, scaled to their own volume of CuAl2: PBEsol (360 eV, lengths × 1.0011) and RPBE (360 eV, lengths × 1.0199). Neighbours are an element's atoms up to 1.25 times as far as its nearest. A Bader charge is left out where the program warned that the basins are ill-defined. A segregation energy is a form's energy less that of the guest's lowest form in the perfect crystal, so a negative one means that the boundary binds it. Whether the guest would dissolve or precipitate isn't tested.", "known_errors": "In our tests on 6 cases in conducting compounds, twice the area moved the lowest segregation energy by 0.03 eV on average (3% of the mean size, and at most 0.05 eV), and the change in the work of separation by 0.02 eV on average (2% of the mean size, and at most 0.03 eV). Harder searches on other potentials found a form over 0.05 eV lower, in the bulk or at the boundary, in 1 of 20 random cases, and on the faces in 1 of 20. The wider cells were of NiAl, RuAl and TiN, the searches were in those, ZrN and TaN, and neither had a silicide or an antisite.", "lab_check": "Too few measurements could be compared to pass or fail our segregation energies in conducting compounds. Against the only one, a loosely measured free energy in NiAl, r²SCAN bound the guest too strongly, by 438% of the measured size.", "clean_boundary": {"method": "r²SCAN", "crystal": "θ phase", "disorientation_deg": 59.03, "energy_J_m2": 0.232, "excess_volume_A": 0.06, "work_of_separation_J_m2": 2.27, "roomiest_hole_radius_A": 2.33, "roomiest_hole_radius_in_the_bulk_A": 1.85, "repeat_in_coincidence_cells": 2, "found_by": "A search of 14,672 trials on interatomic potentials, ranked by the learned PET-MAD, varied the grains' slide, the boundary's number of atoms and its repeat, at the crystal's composition. r²SCAN relaxed the lowest candidates, and this is the lowest of those that ended soundly, or the simplest that ties with it."}, "doubts": ["Some of these results are doubtful; see the notes after them."], "in_the_perfect_crystal": [{"form": "in place of Al", "r²SCAN": {"site_without_the_guest": {"neighbours": "4 Cu at a mean 2.56 Å and 11 Al at a mean 3.04 Å", "Voronoi_volume_A3": 15.6}, "guest_to_neighbours_A": {"Al": [2.45, 2.78, 2.79, 2.87, 2.88, 2.89, 2.9, 2.98, 3.01], "Cu": [2.71, 2.72, 2.72, 2.74]}, "guest_Voronoi_volume_A3": 15.0, "largest_move_of_the_host_A": 0.24, "guest_Bader_charge_e": -1.53}}], "at_the_boundary": [{"form": "in place of Al, 0.3 Å from the plane", "such_places_per_nm2": 1.21, "note": "The guest has parted from the site that it emptied or the atom that it pushed out, so this is two defects.", "r²SCAN": {"site_without_the_guest": {"neighbours": "3 Cu at a mean 2.46 Å and 9 Al at a mean 2.89 Å", "Voronoi_volume_A3": 14.9}, "guest_off_that_site_A": 3.74, "guest_to_neighbours_A": {"Al": [2.44, 2.48, 2.52, 2.54, 2.55, 2.66, 2.68, 2.82], "Cu": [2.7, 2.8, 2.81, 2.85]}, "guest_Voronoi_volume_A3": 12.9, "largest_move_of_the_host_A": 1.14, "guest_Bader_charge_e": -3.59, "segregation_energy_eV": -1.46}}, {"form": "in place of Al, 0.2 Å from the plane", "such_places_per_nm2": 1.21, "r²SCAN": {"site_without_the_guest": {"neighbours": "3 Cu at a mean 2.46 Å and 9 Al at a mean 2.89 Å", "Voronoi_volume_A3": 14.9}, "guest_to_neighbours_A": {"Al": [2.52, 2.59, 2.6, 2.61, 2.61, 2.61, 2.75, 2.86, 2.87], "Cu": [2.61, 2.67, 2.72]}, "guest_Voronoi_volume_A3": 13.1, "largest_move_of_the_host_A": 0.54, "guest_Bader_charge_e": -3.58, "segregation_energy_eV": -1.05}}, {"form": "in place of Al, 0.9 Å from the plane", "such_places_per_nm2": 1.21, "r²SCAN": {"site_without_the_guest": {"neighbours": "5 Cu at a mean 2.78 Å and 11 Al at a mean 3.05 Å", "Voronoi_volume_A3": 16.0}, "guest_off_that_site_A": 0.38, "guest_to_neighbours_A": {"Al": [2.58, 2.58, 2.6, 2.68, 2.74, 2.77, 2.81, 3.0], "Cu": [2.74, 2.75, 2.77, 2.95, 3.09]}, "guest_Voronoi_volume_A3": 14.7, "largest_move_of_the_host_A": 0.42, "guest_Bader_charge_e": -2.32, "segregation_energy_eV": -0.98}}, {"form": "in place of Al, 0.2 Å from the plane", "such_places_per_nm2": 1.21, "r²SCAN": {"site_without_the_guest": {"neighbours": "3 Cu at a mean 2.48 Å and 9 Al at a mean 2.89 Å", "Voronoi_volume_A3": 14.9}, "guest_to_neighbours_A": {"Al": [2.55, 2.58, 2.59, 2.63, 2.63, 2.76, 2.83, 2.93, 2.96], "Cu": [2.63, 2.66, 2.78, 3.27]}, "guest_Voronoi_volume_A3": 13.9, "largest_move_of_the_host_A": 0.36, "guest_Bader_charge_e": -2.83, "segregation_energy_eV": -0.88}}, {"form": "in place of Al, 1.1 Å from the plane", "such_places_per_nm2": 1.21, "r²SCAN": {"site_without_the_guest": {"neighbours": "3 Cu at a mean 2.55 Å and 10 Al at a mean 2.98 Å", "Voronoi_volume_A3": 15.9}, "guest_off_that_site_A": 0.45, "guest_to_neighbours_A": {"Al": [2.56, 2.6, 2.62, 2.65, 2.75, 2.78, 2.88, 3.16], "Cu": [2.64, 2.75, 2.84, 2.99]}, "guest_Voronoi_volume_A3": 14.8, "largest_move_of_the_host_A": 0.38, "segregation_energy_eV": -0.87}}, {"form": "off its site, 0.3 Å from the plane, with one Al site left empty 2.3 Å away", "such_places_per_nm2": 1.21, "r²SCAN": {"site_without_the_guest": {"neighbours": "5 Cu at a mean 2.55 Å and 6 Al at a mean 2.80 Å", "Voronoi_volume_A3": 14.5}, "guest_off_that_site_A": 2.3, "guest_to_neighbours_A": {"Al": [2.41, 2.44, 2.46, 2.48, 2.53, 2.62, 2.89], "Cu": [2.65, 2.69, 2.84, 2.88, 3.18]}, "guest_Voronoi_volume_A3": 13.0, "largest_move_of_the_host_A": 1.42, "guest_Bader_charge_e": -3.52, "segregation_energy_eV": -0.87}}, {"form": "in place of Al, 0.7 Å from the plane (the tightest site)", "such_places_per_nm2": 1.21, "r²SCAN": {"site_without_the_guest": {"neighbours": "6 Cu at a mean 2.57 Å and 6 Al at a mean 2.82 Å", "Voronoi_volume_A3": 13.7}, "guest_to_neighbours_A": {"Al": [2.46, 2.48, 2.52, 2.62, 2.65, 2.68], "Cu": [2.65, 2.7, 2.72, 2.72, 2.79, 2.82]}, "guest_Voronoi_volume_A3": 13.1, "largest_move_of_the_host_A": 0.53, "guest_Bader_charge_e": -2.49, "segregation_energy_eV": -0.79}}, {"form": "in place of Al, 1.0 Å from the plane (the roomiest site)", "such_places_per_nm2": 1.21, "r²SCAN": {"site_without_the_guest": {"neighbours": "3 Cu at a mean 2.65 Å and 9 Al at a mean 3.03 Å", "Voronoi_volume_A3": 17.6}, "guest_off_that_site_A": 0.46, "guest_to_neighbours_A": {"Al": [2.52, 2.53, 2.56, 2.64, 2.68, 2.69, 2.73, 2.74, 3.0], "Cu": [2.76, 2.79, 2.87]}, "guest_Voronoi_volume_A3": 14.0, "largest_move_of_the_host_A": 1.22, "segregation_energy_eV": -0.53}}], "lowest_form": {"segregation_energy_eV": {"r²SCAN": -1.05, "PBEsol": -1.12, "RPBE": -1.09}, "agreement": "The methods agree on the sign. In r²SCAN, PBEsol and RPBE the boundary binds the guest. They span 0.07 eV, or 6% of the largest."}, "cohesion": {"method": "The cell is parted at the weakest cut that was found for the clean boundary (others may be as weak) by 13 Å of vacuum, with a dipole correction, and relaxed. The change in the work of separation is the guest's energy on the faces less that in its lowest form at the boundary (Rice and Wang's measure), so a positive one strengthens it and a negative one embrittles it. This is ideal brittle parting, with no plasticity, and it matters only as far as the guest gathers there. r²SCAN relaxed 6 of the potential's forms on the faces.", "lab_check": "Too few measurements could be compared to pass or fail our changes to cohesion in conducting compounds. r²SCAN had the right sign for 0 of 2 guests that mechanical tests find to strengthen NiAl's boundaries, or for 2 of 2 with the guest left where the cut finds it. No other compound was checked.", "doubts": ["Some of these results are doubtful; see the notes after them."], "with_the_guest_in_its_lowest_form_on_or_just_under_either_face": {"form": "in place of Al, 2.0 Å beneath the outermost plane of a face, though open to the vacuum", "r²SCAN": {"site_without_the_guest": {"neighbours": "2 Cu at a mean 2.50 Å and 7 Al at a mean 2.76 Å"}, "guest_off_that_site_A": 0.43, "guest_to_neighbours_A": {"Al": [2.44, 2.49, 2.5, 2.5, 2.56, 2.57, 2.58], "Cu": [2.61, 2.66]}, "largest_move_of_the_host_A": 0.56, "guest_Bader_charge_e": -3.93, "change_in_work_function_eV": 0.06, "segregation_energy_eV": -0.92}, "change_in_work_of_separation_eV_per_guest": {"r²SCAN": 0.13, "PBEsol": 0.12, "RPBE": 0.08}, "at_this_coverage": {"r²SCAN": {"J_m2": 0.03, "percent_of_the_clean_work": 1.1}}, "agreement": "The methods agree on the sign. In r²SCAN, PBEsol and RPBE it raises the work of separation of the boundary. They span 0.05 eV, or 38% of the largest."}, "with_the_guest_left_where_that_cut_finds_it": {"form": "in place of Al, 0.4 Å beneath the outermost plane of a face, though open to the vacuum", "r²SCAN": {"site_without_the_guest": {"neighbours": "4 Al at a mean 2.74 Å and 2 Cu at a mean 2.88 Å"}, "guest_off_that_site_A": 0.43, "guest_to_neighbours_A": {"Al": [2.31, 2.48, 2.48, 2.57, 2.58], "Cu": [2.8, 2.94]}, "largest_move_of_the_host_A": 0.73, "change_in_work_function_eV": -0.21, "segregation_energy_eV": 0.12}, "change_in_work_of_separation_eV_per_guest": {"r²SCAN": 1.17, "PBEsol": 1.23, "RPBE": 0.97}, "at_this_coverage": {"r²SCAN": {"J_m2": 0.23, "percent_of_the_clean_work": 10.0}}, "agreement": "The methods agree on the sign. In r²SCAN, PBEsol and RPBE it raises the work of this parting, which isn't the easiest. They span 0.26 eV, or 21% of the largest."}, "notes_on_the_results": {"doubts": ["Relaxed again without the guest, the host of the lowest form on the faces ends in another form, 0.67 eV below the clean parted cell in r²SCAN. The guest's energies there count from that host. If it takes that form only once the guest has gone, they're too high by as much.", "Relaxed again without the guest, the host of the form that the cut leaves ends in another form, 0.11 eV below the clean parted cell in r²SCAN. The guest's energies there count from that host. If it takes that form only once the guest has gone, they're too high by as much.", "So its faces are metastable, and the value of a guest that disturbs them is unsure by up to about 0.7 eV."]}}, "structure": {"about": "The lowest form at the boundary, relaxed in r²SCAN, in Å, from the guest outwards. The boundary is normal to z.", "cell": [[8.487, 4.875, 0.0], [0.0, 9.75, 0.0], [0.0, 0.0, 24.134]], "atoms": "Ru 0.00 0.00 0.00; Al 0.94 2.19 -0.82; Al 1.41 1.03 1.92; Al 0.90 -0.23 -2.43; Al -1.59 0.99 -1.81; Al 2.57 -0.43 0.19; Cu 0.94 -1.65 1.80; Al -1.14 2.12 1.01; Cu -1.32 -1.58 -1.70; Cu -2.72 0.00 0.04; Al -1.21 -0.25 2.45; Al -1.20 -2.46 0.84; Al 0.92 -2.56 -0.90; Cu 0.88 3.44 1.78; Cu 3.10 -1.71 -1.82; Cu -1.20 3.44 -1.71; Cu 0.87 -0.34 3.93; Cu -1.21 -0.35 -3.90; Cu -3.43 -1.55 1.84; Cu 3.05 -2.85 0.44; Al -3.52 -2.35 -0.48; Al 3.78 0.74 -1.94; Al -3.30 2.79 -0.57; Al -0.44 2.12 -3.97; Al 0.10 2.15 3.97; Al -3.97 0.94 2.03; Al 3.01 -1.58 3.18; Al 4.20 0.95 1.93; Cu 2.99 3.19 -1.78; Al 1.63 -3.94 2.08; Al -0.41 -2.74 -3.91; Al 0.05 -2.73 3.96; Al -0.03 4.81 -0.01; Al -1.96 -3.94 -2.03; Al -3.32 -1.66 -3.25; Al 2.24 2.04 -3.90; Cu 2.99 -0.44 -3.92; Al 2.97 4.14 0.47; Cu -3.34 -0.34 3.98; Al -2.57 2.16 3.98; Cu -2.48 -4.63 0.25; Al 2.27 -2.86 -3.89; Al 0.93 4.63 -2.52; Al 0.89 -0.45 -5.31; Al -2.65 -2.75 3.95; Al 2.97 3.30 3.24; Al -1.24 -0.40 5.36; Al 2.97 0.95 4.61; Al -3.31 0.87 -4.58; Al -1.27 -5.04 2.53; Cu 0.85 4.54 4.00; Cu 0.86 0.86 6.03; Cu -1.20 0.81 -6.04; Al 1.62 -1.58 6.04; Al -1.96 -1.61 -6.00; Cu 3.06 4.47 -3.86; Cu -1.18 -5.24 -3.95; Cu 3.03 0.78 -5.98; Al -3.34 -4.01 -4.59; Al 0.92 4.41 -5.34; Cu -3.37 0.87 6.06; Al 0.91 2.06 -6.66; Al 3.91 5.60 -1.78; Al 1.64 3.29 6.04; Al -1.97 3.25 -6.02; Al -1.26 2.13 6.68; Al 0.93 -2.81 -6.65; Al 3.81 -1.67 -5.98; Cu 0.85 -4.01 6.04; Al -1.27 -2.75 6.69; Cu -1.20 -4.05 -6.01; Cu -3.40 -5.20 3.94; Cu -3.35 -6.40 1.79; Al -4.14 -1.57 6.06; Al -1.29 -5.26 5.37; Al 3.81 3.21 -5.98; Al -3.28 -6.54 -3.30; Cu -3.40 -4.00 6.07; Al 3.00 5.85 4.64; Al 2.97 0.80 7.46; Al 0.06 -0.43 8.10; Al -0.41 -0.46 -8.11; Al -3.32 0.69 -7.42; Al 2.26 -0.51 -8.06; Cu 0.84 2.06 8.12; Cu -1.22 2.00 -8.14; Al -2.61 -0.38 8.15; Cu 0.84 -2.82 8.12; Cu -1.18 -2.86 -8.09; Cu 3.04 5.64 -5.98; Cu 3.04 1.98 -8.06; Cu -3.38 2.09 8.15; Cu 3.05 -2.91 -8.07; Al -3.32 -4.18 -7.42; Al -0.42 4.39 -8.10; Al 0.04 4.44 8.10; Cu -3.39 -2.79 8.17; Al 2.97 -1.54 8.78; Al 2.24 4.37 -8.06; Al -3.32 -1.66 -8.81; Al 0.91 1.95 -9.48; Al -1.27 1.90 9.48; Al -4.15 -6.44 6.05; Al 2.98 5.68 7.47; Al 2.97 3.33 8.79; Al -1.26 -2.87 9.50; Al 0.95 -3.04 -9.49; Al -2.63 -5.24 8.17; Al 1.59 0.74 10.03; Al -1.97 0.63 -10.10; Cu 0.90 -1.67 10.35; Cu -1.22 -1.70 -10.33; Al 3.67 0.70 -10.06; Cu 3.07 -1.73 -10.25; Al 0.87 -0.49 -10.84; Cu 0.90 3.18 10.39; Cu -1.33 3.20 -10.35; Cu -3.38 -1.53 10.29; Al -4.11 0.88 10.18; Al -1.83 -4.14 -10.04; Cu 3.07 3.14 -10.24; Al -1.31 -0.55 11.20; Al -3.34 -6.50 -8.80; Al 1.55 5.58 10.02; Al -4.05 -3.95 10.28; Al 0.85 4.31 -11.03; Al 2.97 -0.94 11.57; Al 3.77 5.48 -10.04; Cu 2.04 1.57 -11.86; Al -0.40 1.81 12.02; Al -1.22 -5.32 10.92; Al -3.28 -2.45 -11.59; Al -3.40 2.17 -11.66; Al -0.20 -3.06 12.04; Al 3.07 3.88 11.56; Cu -3.38 -6.44 10.30; Cu 2.32 -3.40 -11.96; Cu -3.26 -5.14 -11.68"}, "notes_on_the_results": {"doubts": ["A form at the boundary that relaxed about 0.4 eV lower isn't counted, since in it the guest and another defect lie apart."]}, "run_times": ["relaxations with the learned potential PET-MAD, which propose the guest's sites, 3 runs (96 to 138 atoms): 46 to 676 s each on 16 vCPUs (AMD EPYC, Intel Xeon).", "r²SCAN relaxation, 26 runs (96 to 138 atoms): 84 to 1,389 s each on 8 vCPUs (AMD EPYC, AMD EPYC 9755, Intel Xeon).", "r²SCAN single point, with a search for lower electronic states, in the DFT code (96 atoms): 375 s on 8 vCPUs (AMD EPYC).", "r²SCAN single point, with a search for lower electronic states, in the DFT code, 16 runs (96 to 138 atoms): 22 to 59 s each on one H100.", "PBEsol stresses of the perfect crystal, for its lattice, in the DFT code (6 atoms): 51 s on 16 vCPUs (AMD EPYC).", "PBEsol single point, with a search for lower electronic states, in the DFT code, 2 runs (96 atoms): 158 to 179 s each on 8 vCPUs (AMD EPYC).", "RPBE stresses of the perfect crystal, for its lattice, in the DFT code (6 atoms): 49 s on 16 vCPUs (AMD EPYC).", "RPBE single point, with a search for lower electronic states, in the DFT code, 2 runs (96 atoms): 138 to 200 s each on 8 vCPUs (AMD EPYC).", "PBEsol single point, with a search for lower electronic states, in the DFT code, 6 runs (138 atoms): 16 to 24 s each on one H100.", "RPBE single point, with a search for lower electronic states, in the DFT code, 6 runs (138 atoms): 16 to 26 s each on one H100.", "RPBE single point, with a search for lower electronic states, in the DFT code (138 atoms): 16 s on one H200.", "r²SCAN relaxation, 6 runs (138 atoms): 18 to 22 s each on one H100.", "r²SCAN single point, with a search for lower electronic states, in the DFT code (138 atoms): 51 s on one H200.", "PBEsol single point, with a search for lower electronic states, in the DFT code (138 atoms): 28 s on one H200."]}